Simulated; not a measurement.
{"formula": "BaTi2O5", "space_group": "C2", "property": "a calculation that gave no result", "of": {"calculation": "a search for hops corrected by DFT", "settings": {"ion": "O", "by": "vacancy", "directions": 1}}, "method": {"name": "a search for hops corrected by DFT, for the crystal as relaxed in r²SCAN", "program": "UPET 0.3.1, and the DFT code"}, "notes": ["The remaining notes are on the crystal's structure and ground state.", "The gap in r²SCAN is typically 20 to 30% too narrow, by our tests."], "structure": {"cell": {"a": 16.902, "b": 3.926, "c": 9.475, "beta": 102.98}, "sites": [["Ba", "2a", 0, 0, 0], ["Ba", "4c", 0.1317, 0.9979, 0.4836], ["Ti", "4c", 0.0387, 0.4714, 0.7095], ["Ti", "4c", 0.1665, 0.5054, 0.1955], ["Ti", "4c", 0.2064, 0.5098, 0.8729], ["O", "2b", 0, 0.51, 0.5], ["O", "4c", 0.035, 0.0162, 0.7093], ["O", "4c", 0.0577, 0.5111, 0.2111], ["O", "4c", 0.1084, 0.5051, 0.9263], ["O", "4c", 0.1525, 0.5059, 0.6858], ["O", "4c", 0.1753, 0.0065, 0.1627], ["O", "4c", 0.2109, 0.5032, 0.3776], ["O", "4c", 0.2352, 0.0073, 0.8991]], "relaxed_in": "r²SCAN", "starting_structure": "a measured one from the Crystallography Open Database"}, "ground_state": {"method": "r²SCAN", "program": "dft", "energy_above_hull_meV_per_atom": 5, "magnetic_order": "none"}, "notes_on_the_results": {"notes": ["No barrier is given for O by vacancies, since DFT didn't settle the saddle in 10 steps from the learned potential's structure. The search ran in the learned potential PET-OMat, in a supercell of 72 atoms that repeats every 9.5 Å, with the crystal's lattice held. The vacancy is made by removing O²⁻, against a uniform background charge. As the potential relaxes it in this supercell, without DFT, the vacancy is lowest at O7. It is 0.10 eV higher at O2, 0.56 eV higher at O1, 0.73 eV higher at O4 and 1.04 eV higher at O5. A plain vacancy at O3 isn't stable. In r²SCAN, O7 is the lowest, and O2 is 0.11 eV higher and O1 is 0.66 eV higher. Energies are counted from the vacancy's lowest form, and the potential's values, in the same supercell, are in brackets. Those values and all of the potential's other figures below come from structures that the potential relaxed and DFT didn't. The vacancy's hops calculated in r²SCAN are one from O2 to O1, of 2.74 Å, with its saddle at 0.73 eV (0.68); one from O2 to O1, of 2.78 Å, at 1.01 eV (0.65). DFT's steps broke off before they had settled the saddle at 1.01 eV, so that energy is only the last step's, and is no result. The potential's own energies, on structures that it relaxed and DFT didn't, give 0.68 eV in this supercell. Taken as they stand, DFT's give a path along b at 1.01 eV. That figure comes from a run that broke down, so it is no result. Within one search, any second potential only recalculates the energies, with no atom moved, and its figures aren't given here."]}, "run_times": {"this_calculation": ["The learned potential PET-MAD, relaxations and nudged elastic bands for a vacancy's hops, then single points of the smaller cell in PET-OMat (71 atoms, at least 34 paths, minima and saddles relaxed again with 287 atoms): 57 min on 16 vCPUs (Intel Xeon).", "The learned potential PET-OMat, relaxations and nudged elastic bands for a vacancy's hops, then single points of the smaller cell in PET-MAD (71 atoms, at least 36 paths, minima and saddles relaxed again with 287 atoms): 52 min on 16 vCPUs (AMD EPYC).", "The learned potential PET-OMat, finite-difference Hessian to precondition DFT's steps, 5 runs (71 atoms): 37 to 48 s each on 4 vCPUs, summing to 3.7 min.", "r²SCAN single point, 20 runs (71 atoms, 1 k-point, charged cell): 31 to 40 s each on 4 vCPUs (AMD EPYC), summing to 12 min.", "Together these used 30 vCPU-hours."]}}